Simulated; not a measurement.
{"formula": "Bi2Ti4O11", "space_group": "C2/m", "property": "Seebeck coefficient against doping and temperature", "of": {"carriers": "holes"}, "method": {"name": "Boltzmann equation at a constant relaxation time, on HSE06's bands with spin–orbit coupling, as our own script fitted them to its levels and r²SCAN's", "program": "The DFT code and BoltzTraP2 26.3.1", "known_error": "In our only tests with gaps over 1 eV in r²SCAN, on three oxides and TiCoSb, whose gaps reach 2.2 eV, it fell short of all 14 measured coefficients, typically by a third."}, "notes": ["BoltzTraP2 interpolated the bands from 370 k-points that symmetry leaves distinct, and misses further points near the edges by about 2 meV.", "Each mass is that of one parabolic band with as many holes and the same conductivity or Seebeck coefficient.", "While one sign of carrier conducts, the coefficient depends on how the relaxation time changes with energy, and not on its length. The second set of values has scattering in proportion to the density of states, which in doped crystals missed measurements by more, nearly always falling short, and sometimes had the wrong sign.", "Doping only moves the Fermi level in the static crystal's bands, which is crude at 10²¹ per cm³. Phonon drag and polarons are left out, and whether the crystal can be so doped or so heated isn't calculated."], "caution": "Some of these results are doubtful; see the notes after them.", "values": {"seebeck_coefficient_microvolt_per_K": null}, "structure": {"cell": {"a": 14.723, "b": 3.777, "c": 10.164, "beta": 132.79}, "sites": [["Bi", "4i", 0.3898, 0, 0.1404], ["Ti", "4i", 0.1191, 0, 0.5331], ["Ti", "4i", 0.1618, 0, 0.2183], ["O", "2a", 0, 0, 0], ["O", "4i", 0.0633, 0, 0.6683], ["O", "4i", 0.1255, 0, 0.3551], ["O", "4i", 0.2094, 0, 0.0501], ["O", "4i", 0.2994, 0, 0.7601], ["O", "4i", 0.3547, 0, 0.4291]], "relaxed_in": "r²SCAN", "starting_structure": "a calculated one from the Materials Project"}, "ground_state": {"method": "r²SCAN", "program": "dft", "energy_above_hull_meV_per_atom": 0, "magnetic_order": "none"}, "notes_on_the_results": {"notes": ["The fit to HSE06's levels misses by more than our check allows. So the figures are only a guide, and aren't counted as this crystal's values.", "The bands are r²SCAN's, corrected by a fit to HSE06's own levels at 66 k-points. Near the edges the fit misses a point that is left out of it by about 34 meV, on average.", "The bands have a gap of 3.38 eV, against a gap of 2.50 eV in r²SCAN with spin–orbit coupling.", "Within 0.3 eV of their top, the valence bands have maxima at the zone-boundary point k = (0.5, 0.5, 0) (one valley) and at the zone-boundary point k = (0.5, 0.5, 0) (2 valleys, 0.20 eV lower). Here k is in the reciprocal axes of the conventional cell. Near the conduction band's bottom the fit misses one of HSE06's own levels by 71 meV. Valleys with a barrier of under 15 meV between them count as one.", "The values without an axis are for grains of all orientations side by side. In so low a symmetry the axes are the conductivity's principal ones, which are found anew at each doping and temperature. It can conduct under 5% as well along the third as it does at best, so the coefficient there is of little use.", "The highest power factor is sought among the dopings of 10¹⁷ to 10²¹ per cm³ that give the coefficient the carriers' own sign, and leave the Fermi level within 0.5 eV of the gap. At 900 K it is still rising at one of those limits.", "The remaining notes are on the crystal's structure and ground state.", "Without spin–orbit coupling, a wide gap in r²SCAN of an oxide of Bi is typically within about 10% of the measured edge of absorption."]}, "run_times": {"this_property": ["r²SCAN+SOC single point with band energies, 8 runs (17 atoms, 48 k-points): from 24 s (bands at 12 k-points) to 3.0 min (bands at 83 k-points) on 16 vCPUs, summing to 14 min.", "Gaussian-process model of a hybrid's correction to the bands, 5 runs: 1 to 3 s each on 4 vCPUs (Intel Xeon), summing to 11 s.", "HSE06+SOC single point with band energies, 5 runs (17 atoms, 24 k-points, light settings): from 6.4 min to 17 min (both of those: bands at 12 k-points) on 16 vCPUs, summing to 53 min.", "BoltzTraP2, band interpolation and Boltzmann transport (17 atoms, 14 bands, 370 irreducible k-points): 24 s on 4 vCPUs (Intel Xeon).", "BoltzTraP2, band interpolation and search for valleys (17 atoms, 14 bands, 370 irreducible k-points): 15 s on 4 vCPUs (Intel Xeon).", "Together these used 18 vCPU-hours."]}}